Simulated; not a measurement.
{"formula": "KPb2Cl5", "space_group": "P2_1/c", "property": "the optical frequencies, with the atoms that move in each", "method": {"name": "lattice dynamics at Γ, starting from the crystal as relaxed in SCAN", "program": "VASP 6.6.1", "run_in": "SCAN", "as_run": ["VASP calculated the vibrations at Γ from displacements in SCAN, for the relaxed crystal."], "in_general": "The harmonic frequencies at the zone centre of the primitive cell are calculated in the ground state's own method and magnetic order, for a metal or an insulator. They leave out the longitudinal shift, anharmonicity and the rest of the zone, so they can't show that a crystal is stable. Against 15 or more crystals' measurements, r²SCAN's and HSE06's highest frequency was typically 2 or 3% off, more if soft. Our DFT code gives the force constants, or VASP the forces on displaced atoms, from which our own scripts take them. The scripts impose the crystal's symmetry and the acoustic sum rule, and find the modes."}, "notes": ["VASP calculated the vibrations at Γ from displacements in SCAN, for the relaxed crystal."], "values": {"lowest_optical_vibration_at_Γ_in_cm⁻¹": 30, "highest_vibration_at_Γ_without_the_longitudinal_shift_in_cm⁻¹": 218}, "structure": {"cell": {"a": 8.828, "b": 7.963, "c": 12.465, "beta": 89.81}, "sites": [["K", "4e", 0.01, 0.0482, 0.3289], ["Pb", "4e", 0.2443, 0.5685, 0.4948], ["Pb", "4e", 0.5109, 0.0031, 0.3249], ["Cl", "4e", 0.0398, 0.177, 0.0836], ["Cl", "4e", 0.2654, 0.6901, 0.7218], ["Cl", "4e", 0.2658, 0.152, 0.8112], ["Cl", "4e", 0.2739, 0.5404, 0.9996], ["Cl", "4e", 0.4586, 0.1649, 0.0996]], "relaxed_in": "SCAN", "starting_structure": "a measured one from the Crystallography Open Database"}, "notes_on_the_results": {"notes": ["Optical vibrations at Γ in cm⁻¹, each with the element that has the largest share of its kinetic energy: 30 (92% Pb), 33 (79% Pb), 34 (92% Pb), 35 (93% Pb), 35 (95% Pb), 38 (86% Pb), 39 (86% Pb), 42 (58% Pb), 42 (84% Pb), 44 (77% Pb), 45 (53% Pb), 45 (80% Pb), 48 (77% Pb), 49 (57% Pb), 52 (49% Pb), 55 (61% Pb), 56 (70% Pb), 59 (72% Pb), 62 (77% Pb), 65 (55% Cl), 66 (61% Pb), 67 (53% Pb), 74 (46% Cl), 74 (58% Cl), 74 (58% Cl), 76 (46% Cl), 77 (66% Cl), 77 (42% Cl), 77 (53% Cl), 79 (68% Cl), 86 (50% Cl), 88 (40% Pb), 90 (69% Cl), 90 (55% Cl), 91 (45% Cl), 92 (65% K), 98 (50% Cl), 98 (84% Cl), 100 (65% Cl), 101 (60% Cl), 103 (75% Cl), 107 (69% Cl), 108 (59% K), 108 (60% K), 108 (58% K), 108 (50% Cl), 108 (82% Cl), 112 (69% Cl), 112 (63% Cl), 113 (83% Cl), 116 (50% K), 117 (85% Cl), 123 (94% Cl), 124 (68% Cl), 124 (55% K), 127 (85% Cl), 127 (91% Cl), 127 (87% Cl), 129 (96% Cl), 130 (94% Cl), 133 (74% Cl), 135 (95% Cl), 138 (94% Cl), 140 (97% Cl), 141 (94% Cl), 142 (94% Cl), 144 (97% Cl), 145 (91% Cl), 152 (96% Cl), 153 (93% Cl), 155 (98% Cl), 157 (96% Cl), 157 (90% Cl), 158 (95% Cl), 161 (95% Cl), 161 (93% Cl), 162 (97% Cl), 165 (98% Cl), 166 (98% Cl), 168 (96% Cl), 174 (96% Cl), 175 (92% Cl), 176 (96% Cl), 178 (94% Cl), 190 (95% Cl), 198 (95% Cl), 199 (98% Cl), 200 (93% Cl), 208 (96% Cl), 211 (97% Cl), 212 (93% Cl), 217 (97% Cl), 218 (99% Cl). In a polar crystal these are the transverse frequencies.", "Each element's frequency in cm⁻¹, if one of its atoms moved in every primitive cell, all in step, with the other atoms held, as a root mean square over sites and directions: K 99, Pb 69 and Cl 141. The root mean square of all the frequencies at Γ, with the three acoustic ones as zero, is 122 cm⁻¹."]}, "run_times": {"this_calculation": ["VASP, SCAN forces in one displaced cell for Γ phonons, 48 runs (32 atoms, 12 k-points): 4.8 to 14 min each on 16 vCPUs, summing to 6.0 h."]}}